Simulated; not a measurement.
{"formula": "NaLiMoCl6", "space_group": "P-31c", "property": "relaxed structure and formation energy", "method": {"name": "r²SCAN+U (U = 2.7 eV on Mo)", "program": "dft", "known_error": "On oxides and halides with a U in our tests, it missed measured formation enthalpies by 0.03 eV per atom and volumes by 1% on average. Its competing phases and elements may have used any of our builds. Put on one zero, their energies agreed within 0.13 meV per atom in nine of ten, but about one magnetic run in fifty ended in another state."}, "notes": ["A learned potential took the relaxation's first steps, and DFT finished it. No distortion of lower symmetry was looked for, except any that an order of spins or orbitals brings, so the crystal may be unstable against one.", "The hull is built from a list of measured and predicted phases of these elements, in the same method. Most of those were relaxed by a learned potential and then loosely by DFT, which in a few left the potential's cell as it was.", "The energies of the metals with a U, and of O₂, F₂ and Cl₂, each have a shift that is fitted to measured formation enthalpies.", "The formation energy is relative to bcc Na, bcc Li, Mo's fitted energy and Cl₂'s fitted energy.", "Our list of phases has no other structure of this formula, so none was compared.", "The gap in r²SCAN+U may be too narrow, but a U on Mo or W can also open a gap in a crystal that is really a metal.", "r²SCAN+U can choose the wrong magnetic order, or give one to a crystal that really has none."], "caution": "Some of these results are doubtful; see the notes after them.", "values": {"formation_energy_eV_per_atom": -1.521, "energy_above_hull_meV_per_atom": 9, "band_gap_eV": 0.96, "gap_is_direct": false, "least_direct_gap_eV": 1.2, "density_g_per_cm3": 2.64, "volume_Å3_per_atom": 23.66, "magnetic_order": "ferromagnetic", "kind_of_order_is_decided_in_this_method": false, "net_moment_μB_per_formula_unit": 2.0, "dimensions_of_bonding": 3, "is_polar": false, "nearest_neighbours_Å": {"Mo–Cl": 2.4, "Li–Cl": 2.55, "Na–Cl": 2.81}, "neighbours": {"Na": "6 Cl at 2.81 Å [NaCl₆ octahedron]", "Li": "6 Cl at 2.55 Å [LiCl₆ octahedron, angles 81 to 94°]", "Mo": "6 Cl at 2.40 Å [MoCl₆ octahedron]", "Cl": "1 Mo at 2.40 Å, 1 Li at 2.55 Å and 1 Na at 2.81 Å"}, "shortest_distances_of_other_pairs_Å": {"Li–Mo": 3.69}, "lowest_mixture_of_other_formulas": [{"formula": "Li2MoCl6", "space_group": "R-3", "share_of_atoms": 0.5, "formation_energy_eV_per_atom": -1.517, "structure_is_from": "our own calculations"}, {"formula": "Na2MoCl6", "space_group": "P2_1/c", "share_of_atoms": 0.5, "formation_energy_eV_per_atom": -1.541, "structure_is_from": "Alexandria"}], "energy_above_that_mixture_meV_per_atom": 9}, "structure": {"cell": {"a": 6.388, "c": 12.048}, "sites": [["Na", "2b", 0, 0, 0], ["Li", "2c", "1/3", "2/3", 0.25], ["Mo", "2d", "2/3", "1/3", 0.25], ["Cl", "12i", 0.0182, 0.3661, 0.6356]], "relaxed_in": "r²SCAN+U (U = 2.7 eV on Mo)", "before_relaxation": {"source": "a calculated one from the Alexandria database", "space_group": "P-31c", "cell": {"a": 6.444, "c": 12.304}, "sites": [["Na", "2b", 0, 0, 0], ["Li", "2c", "1/3", "2/3", 0.25], ["Mo", "2d", "2/3", "1/3", 0.25], ["Cl", "12i", 0.0201, 0.3703, 0.6379]]}}, "notes_on_the_results": {"notes": ["Through its 6 Cl, Na shares corners with 6 Li and 6 Mo. Through its 6 Cl, Li shares edges with 3 Mo, and corners with 6 Na. Through its 6 Cl, Mo shares edges with 3 Li, and corners with 6 Na.", "The magnetic order is undecided, since the lowest states are too close to rank with confidence.", "The gap depends on the order: in r²SCAN+U and on the same k-points, another state, with opposed spins and no net moment, has a gap that is 0.27 eV wider.", "Occupations of the d shells' natural orbitals, out of 1 for each spin, with U = 2.7 eV on Mo: Mo, majority 0.98 × 2, 0.43 × 2, 0.30 and minority 0.37 × 2, 0.19, 0.15 × 2.", "The electrons with a U may settle in several states, and this is the lowest that a search found in this cell.", "The band gap is indirect, from M to Γ. Both edges of the gap belong to the majority spin. The least direct gap within one spin lies at M."]}, "run_times": {"relaxation_and_ground_state": ["The learned potential PET-MAD, first guess at the structure, which DFT may not use (18 atoms): 16 s on 4 vCPUs (AMD EPYC).", "r²SCAN+U single point, 6 runs (18 atoms, spin-polarised): from 7 s (18 k-points, light settings) to 16 s (32 k-points, light settings) on 4 vCPUs (AMD EPYC), summing to 69 s.", "r²SCAN+U single point, 7 runs (spin-polarised): from 8 s (18 atoms, 108 k-points) to 23 s (36 atoms, 54 k-points) on 16 vCPUs, summing to 1.8 min.", "r²SCAN+U search for the lowest filling of the orbitals, 2 runs (18 atoms, 12 k-points, spin-polarised, light settings): 16 to 70 s each on 4 vCPUs.", "r²SCAN+U relaxation (18 atoms, 48 k-points, spin-polarised, 5 steps): 12 s on 16 vCPUs (Intel Xeon).", "r²SCAN+U single point (18 atoms, 32 k-points, light settings): 11 s on 4 vCPUs (Intel Xeon).", "r²SCAN+U single point with band energies, 2 runs (18 atoms, 108 k-points, spin-polarised): 14 s (bands at 24 k-points) and 22 s (bands at 54 k-points) on 16 vCPUs.", "Together these used 54 vCPU-minutes."]}}